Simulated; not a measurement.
{"film": "Al3Ti", "face": "Al₃Ti(110)", "precursor": "TiCpCl3", "co_reactants": ["AlCl3", "H2"], "abbreviations": {"CpH": "cyclopentadiene, C5H6", "Cp": "cyclopentadienyl, C5H5"}, "about": "A calculated cycle of thermal atomic layer deposition (ALD), in growth on one face of the film itself, so it says nothing of nucleation on another material. Its values are calculated, and use a measurement only where they say so. The precursor and the process may never have been tried, and volatility wasn't calculated. * marks an adsorbed species, (g) a gas and (s) a solid. Formulas show which atoms are joined, and no multiple bonds.", "caveat": "In rev-vdW-DF2's tests of this slab with Cl, CO and an adatom, a finer k-mesh than the energies' moved an energy of adsorption by up to 0.03 eV (1.9%), a wider cell (where the site was the same) by 0.007 eV (0.5%), and more held layers by 0.07 eV (4.5%), where the percentages are of those energies' mean size.", "series": ["Thermal ALD on Al₃Ti(110) with AlCl3 and then H2, in which the metal's precursor changes", "Thermal ALD on Al₃Ti(110) from TiCpCl3, in which the co-reactant changes", "Thermal ALD from TiCpCl3 and AlCl3 and then H2, in which the film or its face changes"], "conditions": "TiCpCl3 at 10 Pa for 2 s, then AlCl3 at 100 Pa for 10 s, then H2 at 100 Pa for 10 s, each followed by 5 s in vacuum. Single AlCl3 units are in equilibrium with larger molecules, which are taken to land as such units with no barrier.", "method": {"slab": "The slab was cut from the crystal at rev-vdW-DF2's lattice (a = 3.833, c = 8.610 Å), and is 8.1 Å thick, with its lowest 57% of atoms held and Al outermost. In rev-vdW-DF2 it had the lowest surface energy of 23 endings of 9 low-index faces that aren't polar, each in its smallest cell, at chemical potentials midway between those of the film's equilibria with its two neighbouring solids.", "dft": "Plane-wave PAW DFT in our DFT code. Each adsorbed fragment and each step was calculated alone on a slab about 11 to 14 Å wide. Learned potentials proposed poses and paths, and rev-vdW-DF2 gave the structures and the adsorbates' harmonic vibrations. r²SCAN+rVV10, optB88-vdW and RPBE are single points on those. optB88-vdW is close kin to rev-vdW-DF2, so their agreement shows little. RPBE has no dispersion, and can leave a molecule unbound on those structures, which acts as a false barrier to its landing, so its kinetics means little for bulky precursors.", "network": "The steps were listed by rule: the loss of each ligand, the scissions of small fragments, chosen transfers of H and of ligands, and the ways to volatile products. A step outside that list may be faster. A metal complex or silane that any of our cycles doses is taken only in the pose in which it lands, even where a step makes it on the face. Some have a form that is lower by 0.2 to about 2 eV, so such a step can be far too slow. A larger ligand breaks down only by the one or two routes that a rough search with the learned potential PET-MAD found easiest, and takes H in one order. That choice matters: for one Ru precursor, adding other cycles' carbon fragments cut the growth 7 to 600 times, and the precursor's own deposition thousands of times. The co-reactant by itself runs on all this cycle's steps, which depend on the precursor's ligands, so its own deposit, and whether growth counts as self-limited, can differ greatly between cycles on one face.", "rates": "Harmonic transition-state theory, on the adsorbates' own modes less a saddle's lowest, with those under 50 cm⁻¹ raised to that, and ideal gases with their full entropy. There's no tunnelling, and equivalent paths count once. Diffusion and a molecule's landing in its adsorbed state are assumed to have no barrier. An atom joins or leaves a solid, with no barrier, as a bare adatom. On a flat face a lone one usually lies well above the solid, so the last ligand may leave more easily at a real step or island. A metal atom can also do so with one of the face's O, as at a kink, and in a further run with one halogen. Either can give etching, which may or may not be real. Where DFT's layers of a compound film's own elements, or of Al or Zn, gather into islands, atoms also pass straight between those and the solids, which can speed etching as well as growth, though a step's values are a lone adatom's. Other atoms first have to leave theirs.", "simulation": "Our own mean-field rate equations, with 15 sites a nm² and nothing fitted to measurements, ran from the clean face for up to 100 cycles. Residues can go on building up for thousands, so even a growth that isn't marked as still changing may later fall, or stop. By-products never return, one with a metal, Si or B but no C or H leaves no faster than its vapour pressure in that functional allows (where it isn't also a reactant, and the calculated solids and 100 Pa of O2 can make it up; RPBE's is often many powers of ten above the others', and can give false etching), and the face keeps its structure. In a cycle, residues stay on top and block the face, and a solid that their chemical potentials favour is only noted. The precursor was also run by itself, on the steps that all its cycles on this face share, and once more with its metal's carbides, nitrides, oxides and phosphides free to grow and one atomic layer of the film within reach. Any carbon of its own can also become graphite, with no barrier, in a third such run, and in no other. In those three its own O, and its N except on a nitride, are crowded as its other fragments are. No other solid has a surface of its own, so the model can miss the growth of an oxide that ends a real window. The cycles ended sooner only where they repeated exactly, or were very slow to integrate. Any others are marked as still changing if their deposit varied by over 5% plus 0.005 atoms a nm² in the last 30, unless they swing. A swing's mean can depend on the time steps. The metal and each calculated compound of the film's two elements can grow, with no barrier to nucleation or to mixing, though a bare metal atom reaches a compound only through its pure solid, and one atomic layer of the earlier film can react in each cycle, or in the whole of a reactant's run by itself. Many windows rest on that depth. Bare foreign adatoms that are under 1e-20 a site name no solid, unless the face also holds islands of them, or bare carbon chains.", "crowding": "A fragment's binding weakens as in DFT's layers of it, or of one with the same two or more atoms other than H, and steeply beyond the densest, which a small cell can make too sharp for a large ligand. Any other, and NH3, is raised by the layer's spreading pressure times its van der Waals footprint, and if it's volatile by at most its binding. Any attraction in DFT's layers is left out, unless single atoms gather into islands. A gas with a calculated vapour pressure counts as volatile above 1e-4 Pa, a sharp switch that can itself start or stop the growth. Only this cycle's own layers lend their curves, so another cycle on this face may crowd the same fragment differently. A molecule that may lie on top of the layer takes almost no room, so one that evaporates slowly can pile up past a layer. A metal complex's saddle is raised as its reactants are, and any other by the mean of its two sides. There are no hydrogen bonds between unlike species, so NH3 and H2O are hindered too much. In 5678 of our rev-vdW-DF2 calculations of a fragment or a saddle in a layer of another, made after this rule was chosen, the mean rise was 0.52 eV, and 0.80 eV by this rule, whose mean error was 0.50 eV (77% of the rises' mean size). 40% of those layers were of O, CO, Cl or F, and 75% on pure metals. A full layer can jam, since a step's products need their whole size in it, which can give a false lack of growth. Growth can be very sensitive to those sizes: making one residue 7% smaller cut one cycle's a hundredfold, and giving fragments that differ only in H their own sizes, in place of one, moved some onsets by over 200 K, in several functionals alike. The model also assumes that H crowds only H, that bare metal atoms crowd only each other, that a co-reactant's own O, N, halogen, Si, B, Al or Zn species crowd only each other (but for O beside a halide or oxide precursor), and that all the rest crowd each other. In DFT's layers those groups do crowd each other. The assumption stands in for a real layer's defects and for reactions on top of it, so the groups' amounts can add up to more than a real face holds. One further run has a single group. Where a layer was calculated in two cells, and its lone fragment binds more strongly in the wider one than in the narrower, that gain is left out, as is any smaller repulsion."}, "checks_against_measurements": ["This model missed our pass mark against published processes (70% of each outcome right, and temperatures within 50 K, better than guessing their median and 75% in order). So did an earlier version, whose cases guided its changes. It ran at its own doses, on flat faces, and is fitted to no case, but wasn't built blind to any. Growth counted, self-limited or not, at any temperature that the paper tried, unless one foreign solid stayed favoured. The figures are rev-vdW-DF2's. Its new cases are too few for a pass. Of 6 processes that grew the metal, it grew it in 3, but all of those are just old cases with one more dose. In 6 that grew an oxide or a nitride, it grew no metal, but nothing else either. For 7 precursors, its temperatures of decomposition were a mean 219 K from the published ones (42% of the absolute temperature; +162 K with its sign), or 120 K (23%; +40 K) if their carbon can become graphite, against 85 K for guessing their median. Many of the published ones are only upper bounds, and one is disputed. On the old cases, which are no test of the changes, it grew the metal in 19 of the 24 that did (RPBE in 4, and rev-vdW-DF2 in 2 if every adsorbate crowds every other), and wrongly in 3 of the 11 that didn't. It was off by 78 K (16%; +58 K) in 18 lowest reported temperatures of growth, against 47 K for guessing, and by 267 K (50%; +255 K) in 8 of decomposition, or 126 K (24%; +37 K) with graphite, against 86 K. Temperatures outside 50 to 650 °C count as those ends, and without graphite 9 of the 15 precursors didn't decompose below 650 °C. Most of the processes that grew the metal burn the ligands of Ru, Rh or Ir, and none confirms the model's growth from a chloride, or of a silicide or an aluminide.", "Against the tabulated enthalpies of 26 whole reactions of 12 precursors (halides, carbonyls and RuO₄), for each molecule of precursor, the mean absolute error was 1.57 eV (47% of the mean size) in rev-vdW-DF2, 1.59 (47%) in r²SCAN+rVV10, 1.94 (57%) in optB88-vdW and 1.76 (52%) in RPBE. Every one was too far uphill in every method, so the methods' spread doesn't show this error. VASP repeated three of them in all but RPBE, and was a further 0.05 to 0.36 eV uphill (2% to 13% of the error). In rev-vdW-DF2, 93 differences between them of over 0.3 eV (5.1 on average) were 15% off, and 95% had the right sign. So rev-vdW-DF2 missed our pass mark (0.5 eV and 15%). For 3 that burn two precursors' ligands, the mean absolute error was 5.53 eV (8.9% of the mean size) in rev-vdW-DF2, 4.46 (7.1%) in r²SCAN+rVV10, 5.67 (9.1%) in optB88-vdW and 4.88 (7.8%) in RPBE. So rev-vdW-DF2 missed our pass mark (the same).", "Against 15 barriers of small molecules on Ru, Rh, Ir and NiAl, derived from measurements (three are those of functionals that match molecular beams, one of them RPBE), the mean absolute error was 0.41 eV (46% of the mean size) in rev-vdW-DF2, 0.50 (55%) in r²SCAN+rVV10, 0.35 (39%) in optB88-vdW and 0.16 (18%) in RPBE. On average rev-vdW-DF2 put the 7 from the gas 0.56 eV (77%) too low, the 5 splittings on the surface 0.29 eV (31%) too low and the 3 recombinations 0.28 eV (22%) too high. In rev-vdW-DF2, 29 differences between them of over 0.2 eV (0.87 on average) were 58% off, and 86% had the right sign. So rev-vdW-DF2 missed our pass mark (0.2 eV and 25%, with differences under 50% off and 85% right in sign). RPBE met it. Trends between faces are barely tested. No measured case had a halogen, a precursor or a large ligand, or was on Mo or a silicide.", "Against 9 binding energies of H, O and small molecules on Ru, Rh and Ir, derived from measurements, the mean absolute error was 0.33 eV (29% of the mean size) in rev-vdW-DF2, 0.49 (43%) in r²SCAN+rVV10, 0.33 (29%) in optB88-vdW and 0.29 (25%) in RPBE. In rev-vdW-DF2, all of them were too strong. RPBE's error is mostly that of NH₃ and two alkanes, which it binds too weakly or not at all. In rev-vdW-DF2, 7 differences between them of over 0.2 eV (0.61 on average) were 25% off, and 100% had the right sign. So rev-vdW-DF2 missed our pass mark (0.2 eV and 25%, with differences under 50% off and 85% right in sign). Trends between faces are barely tested. No measured case had a halogen, a precursor or a large ligand, or was on Mo or a compound."], "this_network": {"fragments": 67, "steps": {"with a saddle": 92, "with an estimated top": 4, "dropped, since a fragment of theirs falls apart by itself": 1}, "layers": 12}, "how_steps_are_given": "Each functional's list is the reaction energy and the barrier (electronic, in eV), and log10 of the rate constant per second at 200, 300 and 400 °C. All are for the bare face, and count from reactants that lie apart, so crowding changes them. A rate is the constant times each reactant's coverage, and a landing's is for one site at its dose's pressure. The bonds and the prefactor are rev-vdW-DF2's, and the prefactor goes with the electronic barrier at 300 °C. The lists of fastest steps rank only scissions, chosen transfers and desorption, and not additions or most other reverse steps, which may be faster.", "cycle": {"simulation": "rev-vdW-DF2's at 400 °C", "outcome": "etching, with solid C favoured; a dose converts or removes nearly all of the main solid within reach, so the amounts may depend on that assumed depth", "route": "A closed route for one unit of film, which doesn't run at any useful rate. It's pieced together from the commonest steps in any of that simulation's cycles, with a preference for taking up a co-reactant and for ordinary by-products.", "net": {"reaction": "TiCpCl3(g) + 5/2 [AlCl3]2(g) + 15/2 H2(g) → Al3Ti(s) + AlCp(g) + AlCl3(g) + 15 HCl(g)", "electronic energy, and free energy at 200, 300 and 400 °C with each gas at 1 bar, in eV": {"rev-vdW-DF2": [19.13, 14.71, 13.82, 12.95], "r²SCAN+rVV10": [20.49, 16.07, 15.18, 14.3], "optB88-vdW": [20.45, 16.03, 15.14, 14.26], "RPBE": [17.42, 12.99, 12.1, 11.23]}, "agreement": "The functionals agree on the sign at 300 °C, where they differ by up to 3.08 eV, or 22% of its mean size.", "by_other_methods": {"about": "Enthalpy at 298 K, partly from measurement. The gases and the solid's free atoms are in each method, in Gaussians, with rev-vdW-DF2's vibrations. The atoms condense by their elements' measured enthalpies of sublimation (CRC Handbook, 2000), and a compound forms from its elements in rev-vdW-DF2. It has no spin–orbit coupling, whose lowering of a heavy atom would put deposition further downhill. No rate or simulation uses it. Against the tabulated enthalpies of 12 reductions of gaseous halides and oxides by H₂, the mean absolute error was 0.46 eV (20% of the mean size) in ωB97M-V, 0.55 (23%) in ωB97M(2) and 0.35 (15%) in CCSD(T). So ωB97M-V missed our pass mark (0.5 eV and 15%). On the 26 reactions by which the slabs' methods were checked, the mean absolute error was 0.72 eV (21% of the mean size) in ωB97M-V, 0.85 (25%) in ωB97M(2) and 0.32 (9.4%) in CCSD(T). On the 3 that burn ligands, the mean absolute error was 1.68 eV (2.7% of the mean size) in ωB97M-V, 1.68 (2.7%) in ωB97M(2) and 0.32 (2.1%) in CCSD(T) (on the 1 that gave a value). No scored case had Rh or Ir.", "enthalpy_at_25_°C_eV": {"CCSD(T)": 19.53, "ωB97M-V": 18.88, "ωB97M(2)": 19.21}}}, "doses": [{"dose": "TiCpCl3", "sum": "4 Al3Ti(s) + TiCpCl3(g) → 5 TiAl2(s) + AlCp(g) + AlCl3(g)", "steps": [{"step": "TiCpCl3(g) → TiCpCl3*", "rev-vdW-DF2": [-0.92, 0.0, 3.7, 3.7, 3.7], "r²SCAN+rVV10": [-1.12, 0.0, 3.7, 3.7, 3.7], "optB88-vdW": [-1.07, 0.0, 3.7, 3.7, 3.7], "RPBE": [-0.1, 0.0, 0.4, 0.4, 0.5]}, {"step": "Al3Ti(s) → TiAl2(s) + Al*", "times": "4", "reaction_energy_eV": {"rev-vdW-DF2": 0.32, "r²SCAN+rVV10": 0.39, "RPBE": 0.32}}, {"step": "TiCpCl3* + AlCl2* → TiCpCl2* + AlCl3*", "note": "Its top isn't a converged saddle, but is held where a learned potential's was.", "rev-vdW-DF2": [-1.07, 0.13, 10.9, 11.1, 11.3], "r²SCAN+rVV10": [-1.11, 0.09, 11.2, 11.4, 11.5], "optB88-vdW": [-0.97, 0.11, 11.0, 11.2, 11.4], "RPBE": [-0.57, 0.35, 8.5, 9.2, 9.6], "log10_prefactor": 12.2}, {"step": "TiCpCl2* → TiCl2* + (Cp)*", "note": "Its top is the highest of several saddles.", "rev-vdW-DF2": [0.8, 1.39, -0.5, 2.1, 3.8], "r²SCAN+rVV10": [0.93, 1.55, -2.1, 0.7, 2.7], "optB88-vdW": [0.78, 1.34, 0.1, 2.6, 4.3], "RPBE": [0.69, 1.27, 0.8, 3.1, 4.7], "bonds_at_the_saddle": "Ti–C 3.95 Å", "log10_prefactor": 14.3}, {"step": "Al* + (Cp)* → Al(Cp)*", "rev-vdW-DF2": [-0.42, 0.37, 8.6, 9.3, 9.7], "r²SCAN+rVV10": [-0.59, 0.39, 8.4, 9.1, 9.6], "optB88-vdW": [-0.38, 0.39, 8.4, 9.1, 9.6], "RPBE": [-0.54, 0.38, 8.5, 9.2, 9.7], "bonds_at_the_saddle": "Al–C 2.56 Å", "log10_prefactor": 12.5}, {"step": "Al(Cp)* → AlCp(g)", "rev-vdW-DF2": [1.94, 1.94, -3.7, -0.3, 2.1], "r²SCAN+rVV10": [2.32, 2.32, -7.8, -3.7, -0.8], "optB88-vdW": [1.86, 1.86, -2.8, 0.4, 2.7], "RPBE": [1.3, 1.3, 3.1, 5.3, 6.8], "log10_prefactor": 16.7}, {"step": "AlCl3* → AlCl3(g)", "rev-vdW-DF2": [2.06, 2.06, -4.8, -1.2, 1.4], "r²SCAN+rVV10": [2.14, 2.14, -5.7, -1.9, 0.8], "optB88-vdW": [2.05, 2.05, -4.6, -1.0, 1.5], "RPBE": [1.22, 1.22, 4.2, 6.3, 7.7], "log10_prefactor": 17.0}, {"step": "TiCl2* → TiCl* + Cl*", "rev-vdW-DF2": [0.64, 0.84, 4.1, 5.6, 6.7], "r²SCAN+rVV10": [0.57, 0.79, 4.5, 6.0, 7.0], "optB88-vdW": [0.64, 0.84, 4.1, 5.6, 6.7], "RPBE": [0.4, 0.66, 5.9, 7.2, 8.0], "bonds_at_the_saddle": "Ti–Cl 3.15 Å", "log10_prefactor": 13.0}, {"step": "TiCl* → Ti* + Cl*", "rev-vdW-DF2": [0.92, 0.99, 1.9, 3.7, 5.0], "r²SCAN+rVV10": [1.03, 1.12, 0.5, 2.6, 4.0], "optB88-vdW": [0.92, 0.97, 2.1, 3.9, 5.2], "RPBE": [1.07, 1.11, 0.6, 2.7, 4.1], "bonds_at_the_saddle": "Ti–Cl 3.93 Å", "log10_prefactor": 12.4}, {"step": "Al* + Cl* → AlCl*", "rev-vdW-DF2": [-0.28, 0.4, 8.4, 9.2, 9.7], "r²SCAN+rVV10": [-0.35, 0.49, 7.5, 8.4, 9.0], "optB88-vdW": [-0.28, 0.39, 8.5, 9.2, 9.7], "RPBE": [-0.33, 0.39, 8.5, 9.2, 9.7], "bonds_at_the_saddle": "Al–Cl 2.77 Å", "log10_prefactor": 12.7}, {"step": "AlCl* + Cl* → AlCl2*", "rev-vdW-DF2": [-0.34, 0.02, 12.2, 12.2, 12.2], "r²SCAN+rVV10": [-0.35, 0.05, 11.9, 12.0, 12.0], "optB88-vdW": [-0.34, 0.02, 12.2, 12.2, 12.3], "RPBE": [-0.27, 0.07, 11.7, 11.8, 11.9], "bonds_at_the_saddle": "Al–Cl 3.19 Å", "log10_prefactor": 12.4}, {"step": "Ti* → Ti(s)", "reaction_energy_eV": {"rev-vdW-DF2": -0.8, "r²SCAN+rVV10": -0.58, "optB88-vdW": -0.79, "RPBE": -0.67}}, {"step": "1/2 Ti(s) + Al* → 1/2 TiAl2(s)", "times": "2", "reaction_energy_eV": {"rev-vdW-DF2": -0.69, "r²SCAN+rVV10": -0.79, "optB88-vdW": -0.66, "RPBE": -0.66}}]}, {"dose": "AlCl3", "sum": "5 TiAl2(s) + 5/2 [AlCl3]2(g) → 5 Al3Ti(s) + 15 Cl*", "steps": [{"step": "[AlCl3]2(g) → 2 AlCl3*", "times": "5/2", "rev-vdW-DF2": [-2.87, 0.0, 4.6, 3.9, 2.5], "r²SCAN+rVV10": [-2.85, 0.0, 4.7, 4.5, 3.7], "optB88-vdW": [-2.8, 0.0, 4.7, 4.1, 2.8], "RPBE": [-1.52, 0.0, 2.6, 1.1, 0.0]}, {"step": "AlCl3* → AlCl2* + Cl*", "times": "5", "rev-vdW-DF2": [0.2, 0.24, 10.2, 10.7, 11.0], "r²SCAN+rVV10": [0.23, 9.7, 10.3, 10.6], "optB88-vdW": [0.22, 0.26, 10.1, 10.6, 10.9], "RPBE": [0.14, 0.25, 10.2, 10.6, 11.0], "bonds_at_the_saddle": "Al–Cl 3.10 Å", "log10_prefactor": 12.8}, {"step": "AlCl2* → AlCl* + Cl*", "times": "5", "rev-vdW-DF2": [0.34, 0.36, 8.8, 9.5, 10.0], "r²SCAN+rVV10": [0.35, 0.4, 8.5, 9.2, 9.7], "optB88-vdW": [0.34, 0.36, 8.9, 9.5, 10.0], "RPBE": [0.27, 0.33, 9.1, 9.8, 10.2], "bonds_at_the_saddle": "Al–Cl 3.19 Å", "log10_prefactor": 12.7}, {"step": "AlCl* → Al* + Cl*", "times": "5", "rev-vdW-DF2": [0.28, 0.68, 5.3, 6.5, 7.4], "r²SCAN+rVV10": [0.35, 0.83, 3.6, 5.2, 6.3], "optB88-vdW": [0.28, 0.67, 5.4, 6.6, 7.5], "RPBE": [0.33, 0.73, 4.8, 6.1, 7.1], "bonds_at_the_saddle": "Al–Cl 2.77 Å", "log10_prefactor": 12.5}, {"step": "TiAl2(s) + Al* → Al3Ti(s)", "times": "5", "reaction_energy_eV": {"rev-vdW-DF2": -0.32, "r²SCAN+rVV10": -0.39, "RPBE": -0.32}}]}, {"dose": "H2", "sum": "15/2 H2(g) + 15 Cl* → 15 HCl(g)", "steps": [{"step": "H2(g) → H2*", "times": "15/2", "rev-vdW-DF2": [-0.05, 0.0, 5.8, 5.7, 5.7], "r²SCAN+rVV10": [-0.05, 0.0, 5.8, 5.7, 5.7], "optB88-vdW": [-0.06, 0.0, 5.8, 5.7, 5.7], "RPBE": [0.01, 0.01, 5.8, 5.7, 5.7]}, {"step": "H2* → 2 H*", "times": "15/2", "note": "Its top is the highest of several saddles.", "rev-vdW-DF2": [-0.25, 0.45, 5.3, 6.2, 6.7], "r²SCAN+rVV10": [-0.32, 0.46, 5.3, 6.2, 6.7], "optB88-vdW": [-0.21, 0.47, 5.2, 6.0, 6.6], "RPBE": [0.02, 0.55, 4.3, 5.3, 6.0], "bonds_at_the_saddle": "H–H 0.78 Å", "log10_prefactor": 10.2}, {"step": "Cl* + H* → HCl*", "times": "15", "rev-vdW-DF2": [1.32, 1.48, -1.5, 1.1, 3.0], "r²SCAN+rVV10": [1.41, 1.61, -2.8, 0.0, 2.1], "optB88-vdW": [1.36, 1.55, -2.2, 0.6, 2.5], "RPBE": [1.08, 1.4, -0.7, 1.8, 3.6], "bonds_at_the_saddle": "Cl–H 1.51 Å", "log10_prefactor": 14.2}, {"step": "HCl* → HCl(g)", "times": "15", "rev-vdW-DF2": [0.25, 0.25, 11.3, 11.6, 11.8], "r²SCAN+rVV10": [0.24, 0.24, 11.4, 11.7, 11.9], "optB88-vdW": [0.27, 0.27, 11.1, 11.4, 11.7], "RPBE": [0.03, 0.03, 13.0, 13.1, 13.1], "log10_prefactor": 13.8}]}]}, "competing_reactions": {"fastest_steps_of_each_reactant_and_ligand": {"TiCpCl3*": [{"step": "TiCpCl3* + AlCl2* → TiCpCl2* + AlCl3*", "values": "as above"}, {"step": "TiCpCl3* → TiCpCl2* + Cl*", "rev-vdW-DF2": [-0.87, 8.9, 9.5, 9.9], "r²SCAN+rVV10": [-0.87, 0.4, 7.8, 8.6, 9.1], "optB88-vdW": [-0.75, 9.0, 9.5, 9.9], "RPBE": [-0.43, 0.58, 5.9, 7.0, 7.7], "bonds_at_the_saddle": "Ti–Cl 3.10 Å", "log10_prefactor": 12.1}, {"step": "TiCpCl3* → TiCpCl3(g)", "rev-vdW-DF2": [0.92, 0.92, 7.6, 9.1, 10.2], "r²SCAN+rVV10": [1.12, 1.12, 5.5, 7.4, 8.7], "optB88-vdW": [1.07, 1.07, 6.1, 7.9, 9.1], "RPBE": [0.1, 0.1, 13.0, 13.1, 13.1], "log10_prefactor": 17.3}], "AlCl3*": [{"step": "AlCl3* → AlCl2* + Cl*", "values": "as above"}, {"step": "TiCpCl3* + AlCl3* → TiCpCl2* + AlCl4*", "rev-vdW-DF2": [-0.55, 0.5, 6.1, 7.0, 7.7], "r²SCAN+rVV10": [-0.51, 0.64, 4.6, 5.8, 6.6], "optB88-vdW": [-0.41, 0.53, 5.8, 6.8, 7.5], "RPBE": [0.05, 1.07, 0.0, 2.0, 3.4], "bonds_at_the_saddle": "Ti–Cl 3.05 Å, Cl–Al 3.19 Å", "log10_prefactor": 11.4}, {"step": "AlCl3* → AlCl3(g)", "values": "as above"}], "H2*": [{"step": "H2* → H2(g)", "rev-vdW-DF2": [0.05, 0.05, 11.3, 11.2, 11.1], "r²SCAN+rVV10": [0.05, 0.05, 11.3, 11.2, 11.2], "optB88-vdW": [0.06, 0.06, 11.1, 11.1, 11.0], "RPBE": [-0.01, 0.0, 11.9, 11.8, 11.6], "log10_prefactor": 11.7}, {"step": "H2* → 2 H*", "values": "as above"}, {"step": "H2* + Cl* → HCl* + H*", "note": "Its top is the highest of several saddles.", "rev-vdW-DF2": [1.07, 1.28, -3.1, -0.9, 0.6], "r²SCAN+rVV10": [1.09, 1.31, -3.4, -1.2, 0.4], "optB88-vdW": [1.15, 1.38, -4.1, -1.8, -0.1], "RPBE": [1.1, 1.41, -4.5, -2.1, -0.4], "bonds_at_the_saddle": "H–H 1.30 Å, H–Cl 1.42 Å", "log10_prefactor": 10.3}], "(Cp)*": [{"step": "(Cp)* → cyclo[CCHCHCHCH]* + H*", "rev-vdW-DF2": [0.5, 1.02, 3.6, 5.2, 6.3], "r²SCAN+rVV10": [0.49, 1.0, 3.8, 5.3, 6.4], "optB88-vdW": [0.48, 1.1, 2.7, 4.4, 5.6], "RPBE": [0.67, 1.22, 1.5, 3.4, 4.8], "bonds_at_the_saddle": "C–H 1.64 Å", "log10_prefactor": 14.1}]}, "the_precursor_alone": {"about": "One dose and purge of the precursor on the clean face at 400 °C, in rev-vdW-DF2's simulation.", "gases_given_off_less_taken_up_per_nm2": {"H2(g)": 3.6, "TiCpCl3(g)": -3.5, "AlCl3(g)": 2.1, "TiCl4(g)": 0.91, "AlCp(g)": 0.51, "AlCl(g)": 0.49, "TiCl3(g)": 0.0071}, "left_on_each_nm2": {"CCC*": 1.8, "Ti(cyclo[CCHCHCHCH])*": 1.5, "C*": 0.23}, "one_of_its_routes": "Al3Ti(s) + TiCpCl3(g) → TiAl2(s) + Ti(cyclo[CCHCHCHCH])* + AlCl3(g) + 1/2 H2(g)", "steps": [{"step": "TiCpCl3(g) → TiCpCl3*", "values": "as above"}, {"step": "TiCpCl3* → TiCpCl2* + Cl*", "values": "as above"}, {"step": "TiCpCl2* → TiCpCl* + Cl*", "rev-vdW-DF2": [0.21, 0.3, 9.8, 10.3, 10.7], "r²SCAN+rVV10": [0.38, 0.38, 9.6, 10.1, 10.6], "optB88-vdW": [0.24, 0.31, 9.7, 10.3, 10.7], "RPBE": [0.15, 0.25, 10.3, 10.7, 11.1], "bonds_at_the_saddle": "Ti–Cl 3.31 Å", "log10_prefactor": 13.0}, {"step": "TiCpCl* → Ti(Cp)* + Cl*", "rev-vdW-DF2": [0.14, 0.38, 8.8, 9.6, 10.1], "r²SCAN+rVV10": [-0.07, 0.21, 10.7, 11.1, 11.3], "optB88-vdW": [0.13, 0.36, 9.0, 9.7, 10.2], "RPBE": [-0.11, 0.28, 10.0, 10.5, 10.9], "bonds_at_the_saddle": "Ti–Cl 3.29 Å", "log10_prefactor": 12.9}, {"step": "Ti(Cp)* → Ti(cyclo[CCHCHCHCH])* + H*", "rev-vdW-DF2": [0.64, 1.7, -4.1, -1.2, 0.8], "r²SCAN+rVV10": [0.74, 1.96, -6.8, -3.5, -1.1], "optB88-vdW": [0.63, 1.76, -4.7, -1.8, 0.3], "RPBE": [0.93, 1.9, -6.2, -3.0, -0.7], "bonds_at_the_saddle": "C–H 1.62 Å", "log10_prefactor": 13.7}, {"step": "2 H* → H2*", "times": "1/2", "note": "Its top is the highest of several saddles.", "rev-vdW-DF2": [0.25, 0.7, 6.2, 7.6, 8.6], "r²SCAN+rVV10": [0.32, 0.78, 5.4, 7.0, 8.1], "optB88-vdW": [0.21, 0.68, 6.4, 7.8, 8.8], "RPBE": [-0.02, 0.54, 7.9, 9.1, 9.9], "bonds_at_the_saddle": "H–H 0.78 Å", "log10_prefactor": 13.8}, {"step": "H2* → H2(g)", "times": "1/2", "values": "as above"}, {"step": "Al3Ti(s) → TiAl2(s) + Al*", "values": "as above"}, {"step": "Al* + Cl* → AlCl*", "values": "as above"}, {"step": "AlCl* + Cl* → AlCl2*", "values": "as above"}, {"step": "AlCl2* + Cl* → AlCl3*", "rev-vdW-DF2": [-0.2, 0.04, 11.8, 11.9, 11.9], "r²SCAN+rVV10": [-0.23, 0.05, 11.6, 11.7, 11.8], "optB88-vdW": [-0.22, 0.03, 11.8, 11.9, 11.9], "RPBE": [-0.14, 0.11, 11.0, 11.2, 11.4], "bonds_at_the_saddle": "Al–Cl 3.10 Å", "log10_prefactor": 12.2}, {"step": "AlCl3* → AlCl3(g)", "values": "as above"}]}, "by_thermodynamics": {"about": "Each reactant's most favourable overall reaction by itself or with the film, whatever its rate, among the calculated solids and this network's gases, by rev-vdW-DF2's free energy at 300 °C.", "TiCpCl3": {"reaction": "4 Al3Ti(s) + TiCpCl3(g) → 5 TiC(s) + 11 Al(s) + 1/2 [AlCl3]2(g) + 5/2 H2(g)", "electronic energy, and free energy at 200, 300 and 400 °C with each gas at 1 bar, in eV": {"rev-vdW-DF2": [-2.73, -4.58, -4.82, -5.07], "r²SCAN+rVV10": [-2.78, -4.62, -4.87, -5.12], "optB88-vdW": [-2.92, -4.77, -5.02, -5.27], "RPBE": [-0.78, -2.63, -2.88, -3.12]}, "agreement": "The functionals agree on the sign at 300 °C, where they differ by up to 2.14 eV, or 49% of its mean size."}, "AlCl3": {"reaction": "AlCl3(g) → 1/2 [AlCl3]2(g)", "electronic energy, and free energy at 200, 300 and 400 °C with each gas at 1 bar, in eV": {"rev-vdW-DF2": [-0.63, -0.22, -0.14, -0.06], "r²SCAN+rVV10": [-0.72, -0.3, -0.23, -0.15], "optB88-vdW": [-0.65, -0.24, -0.16, -0.08], "RPBE": [-0.46, -0.05, 0.03, 0.11]}, "agreement": "The functionals disagree on the sign at 300 °C, where they differ by up to 0.26 eV, or 186% of its mean size."}, "H2": "none"}, "decomposition_in_the_gas": {"method": "Single points in Gaussian bases in our DFT code, on PBE0-D3(BJ) structures, for the single steps that a search with the learned potential OrbMol-v2 found likeliest. Saddles have transition-state theory's rates, and bonds that break without one a ceiling, from rejoining at every collision. The rates are for 10 Pa of the vapour in 100 Pa of N2, and are forward ones alone, so less is lost where the products rejoin. Surfaces, chains and routes of several steps aren't counted, and can be far faster. Against 5 measured rates of silanes' and aluminium alkyls' eliminations at high pressure, the rates were off by a mean factor of 18.1 in ωB97M-V, 19.8 in PBE0-D3(BJ) and 86.0 in r²SCAN-D4. As free-energy barriers, in ωB97M-V, 8 differences between them of over 0.2 eV (0.68 on average) were 29% off, and 100% had the right sign. So ωB97M-V missed our pass mark (tenfold, with differences under 50% off and 85% right in sign). No transition metal's rate was checked, nor the slowing at low pressure. These rates aren't in the simulation.", "TiCpCl3": {"fastest_at_400_°C": "TiCpCl3 → TiCl3 + Cp", "doubts": ["Some of these results are doubtful; see the notes after them."], "log10 of a ceiling on the calculated channels' forward rate per second at 200, 300 and 400 °C": {"ωB97M-V": [-12.3, -6.8, -3.0], "PBE0-D3(BJ)": [-13.6, -7.9, -3.9], "r²SCAN-D4": [-15.0, -9.1, -4.9], "ωB97M(2)": [-17.0, -10.7, -6.3], "CCSD(T)": [-16.8, -10.5, -6.1]}, "notes_on_the_results": {"doubts": ["ωB97M-V's energy of TiCpCl3 → TiCl3 + Cp is 40 kJ/mol below CCSD(T)'s 346 (both electronic), so the main value is unsure."]}}, "AlCl3": {"fastest_at_400_°C": "AlCl3 → AlCl2 + Cl", "log10 of a ceiling on the calculated channels' forward rate per second at 200, 300 and 400 °C": {"ωB97M-V": [-40.4, -30.4, -24.0], "PBE0-D3(BJ)": [-38.6, -28.8, -22.6], "r²SCAN-D4": [-38.8, -29.1, -22.9], "ωB97M(2)": [-39.3, -29.6, -23.4], "CCSD(T)": [-39.3, -29.6, -23.4]}, "notes_on_the_results": {"doubts": ["The splitting of Al2Cl6 isn't counted as decomposition. In ωB97M-V, 0.134% of the formula units in 10 Pa are single AlCl3 at 100 °C, and 99.8% at 400 °C. The total lacks their reactions with each other, and the oligomers' own channels."]}}, "H2": {"fastest_at_400_°C": "H2 → 2 H", "log10 of a ceiling on the calculated channels' forward rate per second at 200, 300 and 400 °C": {"ωB97M-V": [-39.8, -31.6, -25.8], "PBE0-D3(BJ)": [-38.0, -30.1, -24.5], "r²SCAN-D4": [-39.4, -31.3, -25.6], "ωB97M(2)": [-39.8, -31.6, -25.8], "CCSD(T)": [-40.2, -31.9, -26.1]}}}}, "simulated_growth": {"about": "Simulated every 25 °C. Growth is the metal's atoms a nm² in the last cycle, and counts from 0.15. It's unlimited, as in chemical vapour deposition, if it's over 30 or if a dose of the precursor by itself still deposits over a quarter as much after 200 to 1,900 s of it, on the shared steps, which lack any traps or routes that this cycle's add. That deposit may then still be changing, by tenfold or more. What one reactant deposits otherwise is named at about that share, and etching is a net loss of the metal. Such rates assume an endless supply of gas. Self-limited growth needn't be saturated, since the cycle may clear the residues that stop a reactant by itself. A window is where growth is self-limited, the metal's share of the deposit is within 9 at.% of the film's, the precursor doesn't go on depositing with its residues, and no foreign solid is named. One is named only if it's favoured at the end of every dose (in unlimited growth, of the precursor's), among the elements and the incomplete set of compounds, nearly all binary, that were calculated. The face also has to hold over one atom a nm² of each of its foreign elements, even if only in whole ligands, so a solid may be favoured within a window too. Of several, the one that gains most for each of its atoms is named, though another may be more stable. All four functionals put every checked deposition from a halide, a carbonyl or RuO4 too far uphill, by about half of its enthalpy's mean size, so a lack of growth, or etching, may be false even where they agree.", "doubt": "The precursor's carbon has no sink in the model's main runs, so any that stays shuts the face, and limits the growth by assumption. A lack of deposition by the precursor alone, or a window's upper end, is therefore no sign that it's stable. In the other limit, if its carbon can also become graphite with no barrier, which may be too easy, the precursor alone first goes on depositing at 350 °C in rev-vdW-DF2. Only bare C atoms and chains become graphite, so any other fragments can jam the face, and delay that by over 100 K. In rev-vdW-DF2 at 375 to 400 °C a dose converts or removes nearly all of the main solid in the one layer within reach, so with a deeper reach it might go on.", "rev-vdW-DF2": {"outcomes": {"50 °C": "no growth of Al3Ti", "75 °C": "no growth of Al3Ti, with solid TiC favoured", "100 °C": "no growth of Al3Ti", "125 to 275 °C": "no growth of Al3Ti, with solid TiC favoured", "300 to 350 °C": "etching, with solid TiC favoured", "375 °C": "etching, with solid TiC favoured; a dose converts or removes nearly all of the main solid within reach, so the amounts may depend on that assumed depth", "400 to 650 °C": "etching, with solid C favoured; a dose converts or removes nearly all of the main solid within reach, so the amounts may depend on that assumed depth"}, "°C": [100, 150, 200, 250, 300, 350, 400], "Ti in a cycle": [0, 0, 0, -0.032, -0.26, -0.95, -3.8], "Al in a cycle": [0, 0, -0.0065, -0.78, -2.9, -11], "Ti from the precursor alone, with no sink for its carbon": [0, 0, 0, 0, 0, 0.028, 0], "Ti from the precursor alone, if its residues can form solids, and its carbon graphite, with no barrier": [0, 0, 0, 0, 0, 0.22, 6.1], "still_changing_in_the_last_cycle": "225 to 275 and 325 to 350 °C", "where_the_film_loses_almost_only_Al,_which_can't_last": "200 °C", "C left in broken ligands by its first dose": [0, 0, 0.53, 1.9, 6.0, 11, 13], "at_275_°C_where_the_cycles_give_no_growth": {"left_on_each_nm2": {"CCC*": 5.3, "AlCl2*": 0.88, "AlCl3*": 0.27, "AlCl*": 0.069}}}, "r²SCAN+rVV10": {"outcomes": {"50 to 75 °C": "no growth of Al3Ti", "100 to 400 °C": "no growth of Al3Ti, with solid TiC favoured", "425 to 475 °C": "etching, with solid TiC favoured", "500 °C": "etching, with solid TiC favoured; a dose converts or removes nearly all of the main solid within reach, so the amounts may depend on that assumed depth", "525 to 650 °C": "etching, with solid C favoured; a dose converts or removes nearly all of the main solid within reach, so the amounts may depend on that assumed depth"}, "°C": [100, 150, 200, 250, 300, 350, 400], "Ti in a cycle": [0, 0, 0, 0, 0, -0.027, -0.05], "Al in a cycle": [0, 0, 0, 0, 0, -0.082, -0.25], "Ti from the precursor alone, with no sink for its carbon": [0, 0, 0, 0, 0, 0, 0.013], "Ti from the precursor alone, if its residues can form solids, and its carbon graphite, with no barrier": [0, 0, 0, 0, 0, 0.01, 1.2], "still_changing_in_the_last_cycle": "400 °C", "C left in broken ligands by its first dose": [0, 0, 0, 1.1, 2.3, 7.0], "at_400_°C_where_the_cycles_give_no_growth": {"left_on_each_nm2": {"CCC*": 5.3}}}, "optB88-vdW": {"outcomes": {"50 to 225 °C": "no growth of Al3Ti, with solid TiC favoured", "250 to 300 °C": "etching, with solid TiC favoured", "325 to 350 °C": "etching, with solid TiC favoured; a dose converts or removes nearly all of the main solid within reach, so the amounts may depend on that assumed depth", "375 to 650 °C": "etching, with solid C favoured; a dose converts or removes nearly all of the main solid within reach, so the amounts may depend on that assumed depth"}, "°C": [100, 150, 200, 250, 300, 350, 400], "Ti in a cycle": [0, 0, -0.0084, -0.16, -1.4, -2.9, -3.8], "Al in a cycle": [0, -0.005, -0.025, -0.47, -4.2, -8.7, -11], "Ti from the precursor alone, with no sink for its carbon": [0, 0, 0, 0, 0.0059, 0.009, 0], "Ti from the precursor alone, if its residues can form solids, and its carbon graphite, with no barrier": [0, 0, 0, 0, 0.01, 0.25, 6.7], "still_changing_in_the_last_cycle": "300 to 325 °C", "where_the_film_loses_almost_only_Al,_which_can't_last": "150 to 175 °C", "C left in broken ligands by its first dose": [0, 0.0061, 0.47, 0.91, 3.7, 9.8, 14], "at_225_°C_where_the_cycles_give_no_growth": {"left_on_each_nm2": {"CCC*": 4.9, "AlCl3*": 1.5, "AlCl2*": 1.3, "C*": 0.97}}}, "RPBE": {"outcomes": {"50 to 200 °C": "no growth of Al3Ti", "225 to 250 °C": "etching", "275 to 650 °C": "etching; a dose converts or removes nearly all of the main solid within reach, so the amounts may depend on that assumed depth"}, "°C": [100, 150, 200, 250, 300, 350, 400], "Ti in a cycle": [0, 0, -0.035, -0.88, -3.8, -3.8, -3.8], "Al in a cycle": [0, 0, -0.1, -2.6, -11, -11, -11], "Ti from the precursor alone, with no sink for its carbon": [0, 0, 0, 0, 0, 0, 0], "Ti from the precursor alone, if its residues can form solids, and its carbon graphite, with no barrier": [0, 0, 0, 0, 0, 0, 0], "C left in broken ligands by its first dose": [0, 0, 0, 0, 0, 0, 0], "at_200_°C_where_the_cycles_give_no_growth": {"left_on_each_nm2": {"Al*": 0.48}}}, "rev-vdW-DF2, if every adsorbate crowds every other": {"50 to 150 °C": "no growth of Al3Ti", "175 to 275 °C": "no growth of Al3Ti, with solid TiC favoured", "300 to 350 °C": "etching, with solid TiC favoured", "375 to 650 °C": "etching, with solid C favoured; a dose converts or removes nearly all of the main solid within reach, so the amounts may depend on that assumed depth"}, "rev-vdW-DF2, if a metal atom can join or leave the film with one halogen, as at a kink": {"50 °C": "no growth of Al3Ti", "75 °C": "no growth of Al3Ti, with solid TiC favoured", "100 °C": "no growth of Al3Ti", "125 to 225 °C": "no growth of Al3Ti, with solid TiC favoured", "250 to 300 °C": "etching, with solid TiC favoured", "325 °C": "etching, with solid C favoured; a dose converts or removes nearly all of the main solid within reach, so the amounts may depend on that assumed depth", "350 °C": "etching, with solid TiC favoured; a dose converts or removes nearly all of the main solid within reach, so the amounts may depend on that assumed depth", "375 to 650 °C": "etching, with solid C favoured; a dose converts or removes nearly all of the main solid within reach, so the amounts may depend on that assumed depth"}}, "one_simulated_cycle": {"about": "Cycle 25 of rev-vdW-DF2's simulation at 400 °C, on each nm². Only the largest amounts are given.", "doses": [{"dose": "TiCpCl3", "gases_given_off_less_taken_up": {"AlCl(g)": 0.0062}, "left_after_its_purge": {"CCC*": 5.3, "Al*": 0.33}, "change_in_solids": {"Al3Ti(s)": -0.34, "TiAl2(s)": 0.33}}, {"dose": "AlCl3", "gases_given_off_less_taken_up": {"AlCl(g)": 23, "AlCl3(g)": -11, "TiCl3(g)": 2.9, "TiCl4(g)": 0.83, "[AlCl3]2(g)": -0.16}, "left_after_its_purge": {"CCC*": 5.3}, "change_in_solids": {"Al3Ti(s)": -3.4, "TiAl2(s)": -0.33}}, {"dose": "H2", "gases_given_off_less_taken_up": {"HCl(g)": 0.034, "H2(g)": -0.02}, "left_after_its_purge": {"CCC*": 5.3}, "change_in_solids": {}}]}, "simulated_window_up_to_400_°C": {"rev-vdW-DF2": "none", "r²SCAN+rVV10": "none", "optB88-vdW": "none", "RPBE": "none", "agreement": "No functional has one.", "rev-vdW-DF2, if every adsorbate crowds every other": "none", "rev-vdW-DF2, if a metal atom can join or leave the film with one halogen, as at a kink": "none"}}